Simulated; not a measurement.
{"formula": "LaVO4", "space_group": "P2_1/c", "property": "the gap and the moments in a hybrid functional", "method": {"name": "a hybrid functional, starting from the crystal as relaxed in r²SCAN", "program": "dft", "settings": {"hybrid": "r2SCANh"}, "run_in": "r²SCANh", "as_run": ["The DFT code calculated the crystal as relaxed in r²SCAN, with no atom moved, in r²SCANh, which has 10% exact exchange at every range, with the rest of exchange and correlation from r²SCAN."], "in_general": "Bands and any moments are made self-consistent in the hybrid from the ground state's magnetic order, with atoms held and without spin–orbit coupling. The less a crystal screens, the more exact exchange it needs. In our tests against 125 nonmagnetic solids' measured gaps, HSE06 was mostly nearer where PBE0 gave under 5 eV, which averaged 0.5 too wide. PBE0 was nearer above. Beyond 6.5 eV both fell short. The DFT code gives the levels and the moments, and our own scripts find the band edges among them."}, "notes": ["The DFT code calculated the crystal as relaxed in r²SCAN, with no atom moved, in r²SCANh, which has 10% exact exchange at every range, with the rest of exchange and correlation from r²SCAN."], "values": {"band_gap_by_r²SCANh_in_eV": 4.83}, "structure": {"cell": {"a": 6.724, "b": 7.29, "c": 8.4, "beta": 125.73}, "sites": [["La", "4e", 0.1756, 0.1564, 0.2781], ["V", "4e", 0.3138, 0.6649, 0.1988], ["O", "4e", 0.1116, 0.6562, 0.6141], ["O", "4e", 0.1814, 0.0016, 0.7541], ["O", "4e", 0.3424, 0.6054, 0.0181], ["O", "4e", 0.391, 0.2202, 0.1183]], "relaxed_in": "r²SCAN", "starting_structure": "a measured one from the Crystallography Open Database"}, "notes_on_the_results": {"notes": ["Band gap (r²SCANh): 4.83 eV, indirect, from the zone-boundary point k = (0.5, 0, 0) to a point near k = (0.5, 0.38, 0). The least direct gap is 4.93 eV, at a point near k = (0.33, 0.11, 0.2). r²SCAN's own gap is 3.94 eV, and its least direct gap is 4.03 eV. Here k is in the reciprocal axes of the conventional cell."]}, "run_times": {"this_calculation": ["r²SCANh single point with band energies (24 atoms, 20 k-points, bands at 8 k-points): 28 s on 16 vCPUs (AMD EPYC)."]}}